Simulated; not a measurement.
{"formula": "Cu", "space_group": "Fm-3m", "property": "plasma frequency and Fermi velocity", "method": {"name": "r²SCAN", "program": "The DFT code and BoltzTraP2 26.3.1", "known_error": "In our tests on 28 metals, its plasma frequencies missed the measured ones by 13% in the median and were mostly too high, most of all in the magnets Fe and FeSn, at 1.7 and 2.6 times the measured."}, "notes": ["BoltzTraP2 interpolated the bands from 511 irreducible k-points. The sums over the Fermi surface are at 300 K, without spin–orbit coupling. The plasma frequency is Drude's, unscreened. All electrons are taken to have one mean free path λ, which isn't calculated. Correlations that make electrons heavier are left out."], "caution": "The crystal's structure or ground state is in some doubt; see the notes after the results.", "values": {"plasma_frequency_eV": 9.25, "rms_fermi_velocity_1e5_m_per_s": 11.5, "resistivity_times_mean_free_path_1e-16_ohm_m2": 6.59}, "measured": ["The measured plasma energy is 8.8 eV, by fitting optical data (quoted by Prandini et al., arXiv:1906.06942, 2019).", "Measured: plasma energy 9 eV (approximate, Drude plasma energy).", "Measured: plasma energy 8.9 eV.", "Measured: plasma energy 9.3 eV (bulk, Drude parameter)."], "structure": {"cell": {"a": 3.577}, "sites": [["Cu", "4a", 0, 0, 0]], "relaxed_in": "r²SCAN", "starting_structure": "a calculated one from the Open Quantum Materials Database"}, "ground_state": {"method": "r²SCAN", "program": "dft", "energy_above_hull_meV_per_atom": 0, "magnetic_order": "none"}, "notes_on_the_results": {"notes": ["On their own k-mesh, these sums have 0.28 states per eV and atom at the Fermi level.", "The remaining notes are on the crystal's structure and ground state.", "The crystal's relaxation began in space group I4/mmm with 1 atom in the primitive cell, and ended within 0.03 Å of the higher symmetry of space group Fm-3m.", "Only estimates put some other structures of this formula higher, so one may still be lower. They rest partly on a stored DFT result in the DFT code's r²SCAN+rVV10, shifted by a fit to the scale of the DFT code's r²SCAN, and partly on structures that a learned potential relaxed, and DFT didn't."]}, "run_times": {"this_property": ["r²SCAN single point with band energies, 3 runs (1 atom, 16×16×16 k-mesh): from 3 s (bands at 195 k-points) to 4 s (bands at 511 k-points) on 4 vCPUs (AMD EPYC), summing to 10 s.", "BoltzTraP2, band interpolation and Boltzmann transport, 2 runs (1 atom, 1 band): 4 s (195 irreducible k-points) and 5 s (511 irreducible k-points) on 4 vCPUs (Intel Xeon).", "Together these used 76 vCPU-seconds."]}}